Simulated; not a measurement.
{"formula": "K2Nb3Br9", "space_group": "C2/m", "property": "band gap under pressure", "method": {"name": "r²SCAN+rVV10, from cells of slightly less and more volume with the shape and atoms relaxed, at 0 K", "program": "dft", "known_error": "In our tests of r²SCAN on nine mostly stiff crystals without moments, the gap's dE/d ln V was on average 1.0 eV from the measured one and its dE/dP 7 meV per GPa, though a soft crystal's error per GPa can be many times that."}, "notes": ["The remaining notes are on the crystal's structure and ground state.", "The gap of a halide in r²SCAN+rVV10 is typically 25 to 35% too narrow, by our tests."], "caution": "Some of these results are doubtful; see the notes after them.", "structure": {"cell": {"a": 10.694, "b": 16.894, "c": 9.937, "beta": 115.86}, "sites": [["K", "8j", 0.0989, 0.1598, 0.3252], ["Nb", "4i", 0.3886, 0, 0.1297], ["Nb", "8j", 0.1319, 0.4127, 0.1381], ["Br", "4g", 0, 0.2852, 0], ["Br", "4i", 0.173, 0, 0.662], ["Br", "4i", 0.2381, 0, 0.2995], ["Br", "8j", 0.0265, 0.3929, 0.3266], ["Br", "8j", 0.1901, 0.2065, 0.6742], ["Br", "8j", 0.2028, 0.1083, 0.99]], "relaxed_in": "r²SCAN+rVV10", "starting_structure": "a calculated one from the Materials Project"}, "values": {"gap_slope_with_pressure_meV_per_GPa": -53.4, "gap_slope_with_log_volume_eV": 0.93, "least_direct_gap_slope_with_log_volume_eV": 0.7, "hydrostatic_bulk_modulus_GPa": 17.4}, "ground_state": {"method": "r²SCAN+rVV10", "program": "dft", "energy_above_hull_meV_per_atom": 0, "band_gap_eV": 1.1, "magnetic_order": "none"}, "notes_on_the_results": {"notes": ["With 2% less and more volume (steps of 0.02 in ln V), and the shape and atoms relaxed, the pressure changes by +0.38 and −0.32 GPa, which is a bulk modulus of 17.4 GPa. Each 1% of volume changes a by 0.02%, b by 0.57% and c by 0.31%, and the angles too.", "The r²SCAN+rVV10 gap changes by −19 meV when squeezed and by +18 meV when stretched, so dE/d ln V is 0.93 eV and dE/dP is −53.4 meV per GPa.", "The least direct gap changes by −15 meV when squeezed and by +13 meV when stretched, so its dE/d ln V is 0.70 eV and its dE/dP is −40.3 meV per GPa.", "In this method a strain lowers the structure's energy, so it is mechanically unstable, and these results are for it with its symmetry kept.", "A slope of under 1 eV in the volume is within the method's error, so even its sign is unsure."]}, "run_times": {"this_property": ["r²SCAN+rVV10 relaxation in a fixed cell, 9 runs (28 atoms, 60 k-points): from 32 s (3 steps) to 51 s (4 steps) on 16 vCPUs (AMD EPYC), summing to 6.2 min.", "r²SCAN+rVV10 single point with band energies, 3 runs (28 atoms, bands at 47 k-points): from 20 s (18 k-points) to 30 s (20 k-points) on 16 vCPUs (AMD EPYC), summing to 73 s.", "Together these used 2.0 vCPU-hours."]}}